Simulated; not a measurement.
{"formula": "NdOs2Si2", "space_group": "I4/mmm", "property": "surface energy and work function", "of": {"face": "(1 0 3)", "termination": "Os, with Si at 0.39 Å beneath it as cut"}, "method": {"name": "r²SCAN on a slab", "program": "our DFT code", "known_error": "In our r²SCAN tests, work functions were 0.2 eV too low on average and up to 0.7 (37 faces of 16 crystals), and five elements' mean surface energies within 21% of measurement; compounds' are untested."}, "notes": ["The surface stress is rough: in our test on one face of a metal, it went from 0.8 to 1.9 N/m with the mesh and the thickness.", "The slab is bare and stoichiometric. A learned potential (PET-OMat) chose its cut and starting positions, from which r²SCAN relaxed it. A reconstruction may have been missed, and no other thickness was tried.", "The values leave out spin–orbit coupling.", "The remaining notes are on the crystal's structure and ground state.", "Nd is calculated as trivalent, with its 4f electrons held in the core, so their moment and levels are left out. Its PAW file is pslibrary's, regenerated with an added f projector that was set by agreement with VASP.", "The ground state's values with spin–orbit coupling are our DFT code's without it, plus the changes that VASP finds in r²SCAN, since our DFT code can't add it with our PAW files that hold 4f electrons in the core."], "values": {"surface_energy_J_per_m2": 1.94, "work_function_eV": 4.22, "tensile_surface_stress_averaged_over_directions_N_per_m": 0.7, "outer_atoms_move_out_from_slab_middle_A": {"Os": -0.16}}, "structure": {"cell": {"a": 4.201, "c": 9.852}, "sites": [["Nd", "2a", 0, 0, 0], ["Os", "4d", 0, 0.5, 0.25], ["Si", "4e", 0, 0, 0.3658]], "relaxed_in": "r²SCAN", "starting_structure": "a calculated one from the Materials Project", "slab": {"atoms": 30, "thickness_A": 15.5, "surface_cell": {"a": 4.2, "b": 8.27, "gamma": 104.7}}}, "ground_state": {"method": "r²SCAN", "program": "our DFT code", "energy_above_hull_meV_per_atom": 0, "magnetic_order_without_4f_moments": "none"}, "notes_on_the_results": {"notes": ["The cut breaks 17.9 Nd–Os (3.24 Å), 11.9 Nd–Si (3.25 Å), 6.0 Os–Os (2.97 Å), 6.0 Os–Si (2.39 Å) and 3.0 Si–Si (2.64 Å) bonds per nm², for the two new faces together."]}, "run_times": {"this_property": ["The learned potential PET-OMat, first guess at the structure, which DFT may not use (5 atoms): 11 s on 4 vCPUs (AMD EPYC).", "The learned potential PET-OMat, screening and relaxations of candidate slabs, 3 runs (at most 112 atoms): from 30 s (1 face) to 96 s (12 faces) on 16 vCPUs (AMD EPYC), summing to 2.7 min.", "Our DFT code, r²SCAN relaxation in a fixed cell, 5 runs (cell with vacuum): from 19 s (15 atoms, 81 k-points, 5 steps) to 76 s (40 atoms, 35 k-points, 5 steps) on 16 vCPUs (AMD EPYC), summing to 3.6 min.", "Our DFT code, r²SCAN single point, 4 runs: from 32 s to 59 s (both of those: 5 atoms, 2,366 k-points) on 4 vCPUs (AMD EPYC), summing to 3.0 min.", "Our DFT code, r²SCAN single point, 6 runs: from 21 s (10 atoms, 1,400 k-points) to 77 s (40 atoms, 70 k-points, cell with vacuum) on 16 vCPUs (AMD EPYC), summing to 4.7 min.", "Together these used 3.2 vCPU-hours.", "These runs were for 5 cuts of its faces together."]}}